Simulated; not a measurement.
{"material": "amorphous Si₇₄B₂₆ oxide", "family": "silicate glasses and oxynitrides", "design": {"base": "Si", "second": "B", "second_percent": 26, "third": null, "third_percent": 0, "fourth": null, "fourth_percent": 0, "nitrogen": 0}, "nominal_atomic_percent": {"B": 9.06, "O": 65.16, "Si": 25.78}, "method": "One cell of this glass, which learned potentials quenched from the melt and DFT then relaxed. One cell's values scatter about the glass's. Springs kept the hot anions from pairing. So fast a quench leaves more disorder than a real glass has, and the composition may really crystallise or unmix. VASP then calculated the cells in r²SCAN+rVV10 at one k-point, without spin. A cell counts as relaxed if no force is over 0.15 eV/Å. A learned potential proposes how the ions follow a strain or a field, and directions in which it slides are pinned. That can leave one cell's modulus a fifth too high. The moduli are Voigt's averages, an upper bound. Neighbours are counted within 1.32 times the cation's usual distance to its three nearest anions, and their means are over the cations. The mean bond length averages each kind of bond's median. The formation energy is from the elements' crystals and molecules, whose runs had their own cutoff and k-meshes, with no correction. The electrons' responses are plain r²SCAN's. The spectrum is of independent electrons on a finer mesh, with the empty bands raised by HSE06's shift. Tauc's line is fitted where α is 30,000 to 200,000 per cm, and no gap is given where it ends well below the cells' lowest transitions. The index is at 633 nm, from ε∞ in a finite field, with that spectrum's dispersion.", "check_against_measurements": {"summary": "Against measurements on dense films and bulk glasses of oxides and oxynitrides, this method's mean error, and its root-mean-square error in a change, were: density 1% low and 5% (45 cases); Young's modulus 18% low and 21% (29 cases); index 1% high and 3% (34 cases); dielectric constant κ 3% low and 37% (76 cases); Tauc gap 13% low and 23% (31 cases, and 1 with no value). Over amorphous materials of all sorts, they were 1% high and 2% for 50 bond lengths, and 1% high and 13% for 53 coordination numbers. No formation energy or thermal conductivity was compared.", "properties": {"density": {"bar": "met", "least_change_taken_as_resolved": "12%"}, "Young's modulus": {"bar": "missed, with an error in a change of 21% (23% among films), against a bar of 11% and 64% for predicting no change", "least_change_taken_as_resolved": "26%"}, "refractive index": {"bar": "missed, with an error in a change of 4.1% among films, against a bar of 3.5% and 19% for predicting no change", "least_change_taken_as_resolved": "7%"}, "dielectric constant κ": {"bar": "missed, with an error in a change of 37% (45% among films), against a bar of 15% and 90% for predicting no change", "least_change_taken_as_resolved": "45%"}, "Tauc gap": {"bar": "missed, with an error in a change of 23%, against a bar of 9% and 39% for predicting no change", "least_change_taken_as_resolved": "26%"}, "mean bond length": {"bar": "missed, with an error in a change of 2.7% among films, against a bar of 2% and 22% for predicting no change", "least_change_taken_as_resolved": "4%"}, "mean coordination number": {"bar": "missed, with an error in a change of 13% (15% among films), against a bar of 10% and 69% for predicting no change", "least_change_taken_as_resolved": "17%"}}}, "atoms_in_the_cell": {"B": 10, "O": 67, "Si": 26}, "density_g_per_cm3": 2.164, "youngs_modulus_gpa": 47.502, "mean_coordination": 3.722, "mean_bond_length_angstrom": 1.565, "formation_energy_ev_per_atom": -2.849, "static_dielectric_constant": 3.692, "refractive_index": 1.468, "tauc_gap_ev": 8.227, "bulk_modulus_gpa": 31.834, "shear_modulus_gpa": 18.981, "electronic_dielectric_constant": 2.133, "hse06_gap_between_levels_at_gamma_ev": 7.267, "failures": [], "structure_from_the_learned_potential": {"cubic_cell_side_angstrom": 11.331, "positions_angstrom": {"B": [[8.078, 11.293, 3.769], [0.375, 1.209, 7.479], [10.637, 11.031, 3.384], [0.746, 2.715, 0.856], [9.913, 8.789, 5.396], [6.079, 9.47, 3.813], [5.919, 8.844, 8.256], [10.292, 4.581, 9.507], [7.669, 0.214, 10.443], [0.757, 5.624, 5.145]], "O": [[0.353, 6.273, 6.293], [6.108, 6.173, 5.059], [9.752, 7.915, 4.358], [2.391, 0.573, 10.537], [11.246, 0.062, 4.552], [2.951, 2.397, 5.571], [4.242, 4.491, 1.148], [4.347, 4.503, 5.561], [2.733, 9.765, 2.526], [7.117, 3.032, 9.39], [5.106, 8.035, 8.995], [0.88, 0.058, 6.952], [6.471, 8.202, 3.482], [0.717, 1.542, 8.754], [9.785, 4.543, 6.576], [7.255, 11.234, 9.181], [4.741, 0.443, 9.68], [11.154, 9.174, 5.857], [2.653, 4.155, 7.601], [7.981, 1.263, 4.207], [8.841, 4.494, 1.895], [9.364, 7.126, 7.357], [6.959, 10.508, 3.743], [6.743, 2.915, 2.595], [0.159, 5.901, 3.949], [6.979, 1.144, 11.183], [2.455, 6.316, 0.996], [6.773, 3.971, 0.365], [6.275, 4.245, 7.266], [0.272, 1.782, 11.317], [5.477, 10.079, 7.805], [5.407, 1.686, 4.619], [11.299, 10.754, 10.118], [4.771, 9.688, 4.221], [3.735, 2.95, 3.082], [9.942, 3.391, 8.922], [2.045, 2.954, 1.095], [10.047, 4.826, 10.818], [4.387, 5.411, 9.196], [5.901, 1.518, 7.58], [9.493, 9.51, 8.637], [8.807, 10.962, 10.877], [6.965, 3.718, 4.938], [1.759, 4.711, 5.168], [8.799, 9.245, 6.072], [7.17, 8.392, 7.996], [9.284, 10.855, 3.276], [2.782, 7.313, 9.92], [11.152, 3.489, 1.488], [0.113, 10.708, 2.321], [9.882, 8.647, 11.047], [4.873, 6.812, 0.085], [1.998, 4.827, 10.107], [2.231, 9.995, 5.168], [0.345, 6.755, 10.854], [10.414, 7.18, 1.853], [10.843, 5.561, 8.733], [4.424, 6.642, 2.794], [3.632, 2.823, 9.601], [10.86, 2.043, 6.786], [0.941, 8.838, 0.799], [0.786, 8.384, 3.382], [8.286, 2.448, 7.125], [6.714, 5.668, 2.539], [8.96, 2.604, 0.097], [4.288, 1.876, 0.601], [3.258, 0.533, 3.77]], "Si": [[2.901, 3.961, 6.025], [3.594, 3.055, 1.488], [6.787, 2.347, 4.106], [8.702, 8.598, 7.564], [10.412, 5.911, 7.221], [11.02, 7.84, 0.495], [1.861, 6.302, 10.8], [4.361, 6.913, 9.857], [1.18, 9.47, 2.245], [10.915, 7.304, 3.391], [5.91, 6.684, 3.508], [0.744, 10.486, 5.621], [0.835, 0.785, 10.179], [9.768, 3.843, 0.746], [6.871, 2.823, 7.822], [9.875, 9.982, 10.14], [3.754, 1.44, 10.45], [5.938, 4.691, 5.731], [3.839, 1.906, 4.298], [3.294, 10.279, 3.964], [9.748, 3.096, 7.328], [4.036, 6.091, 1.308], [7.232, 4.299, 1.895], [7.42, 2.694, 10.932], [5.8, 0.178, 8.509], [3.19, 4.296, 9.123]]}}, "structure_relaxed_by_dft": {"cubic_cell_side_angstrom": 11.359, "positions_angstrom": {"B": [[8.092, 11.316, 3.779], [0.378, 1.216, 7.494], [10.665, 11.06, 3.384], [0.743, 2.718, 0.866], [9.947, 8.808, 5.412], [6.093, 9.488, 3.818], [5.933, 8.867, 8.294], [10.335, 4.588, 9.53], [7.69, 0.222, 10.469], [0.77, 5.645, 5.16]], "O": [[0.338, 6.287, 6.305], [6.123, 6.178, 5.06], [9.796, 7.929, 4.374], [2.396, 0.577, 10.56], [11.295, 0.051, 4.546], [2.96, 2.41, 5.584], [4.243, 4.499, 1.155], [4.366, 4.511, 5.586], [2.731, 9.811, 2.525], [7.121, 3.023, 9.412], [5.14, 8.036, 9.034], [0.889, 0.072, 6.954], [6.479, 8.215, 3.488], [0.721, 1.538, 8.774], [9.8, 4.557, 6.601], [7.267, 11.28, 9.203], [4.761, 0.467, 9.71], [11.184, 9.208, 5.868], [2.671, 4.157, 7.624], [7.987, 1.266, 4.204], [8.852, 4.512, 1.879], [9.387, 7.142, 7.394], [6.976, 10.525, 3.766], [6.753, 2.933, 2.602], [0.192, 5.935, 3.953], [6.998, 1.147, 11.221], [2.452, 6.325, 0.995], [6.775, 3.975, 0.362], [6.302, 4.253, 7.284], [0.277, 1.792, 11.337], [5.475, 10.104, 7.855], [5.416, 1.706, 4.628], [11.325, 10.788, 10.144], [4.778, 9.704, 4.209], [3.735, 2.954, 3.091], [9.966, 3.402, 8.942], [2.041, 2.964, 1.108], [10.113, 4.822, 10.85], [4.396, 5.417, 9.226], [5.911, 1.52, 7.59], [9.515, 9.529, 8.668], [8.828, 10.987, 10.894], [6.985, 3.723, 4.956], [1.776, 4.734, 5.2], [8.831, 9.251, 6.094], [7.188, 8.43, 8.012], [9.308, 10.884, 3.308], [2.794, 7.32, 9.943], [11.163, 3.475, 1.505], [0.102, 10.738, 2.307], [9.917, 8.676, 11.079], [4.877, 6.822, 0.094], [1.998, 4.838, 10.128], [2.243, 10.018, 5.175], [0.348, 6.776, 10.874], [10.455, 7.199, 1.854], [10.885, 5.569, 8.749], [4.434, 6.649, 2.798], [3.633, 2.832, 9.637], [10.889, 2.059, 6.809], [0.951, 8.857, 0.796], [0.783, 8.427, 3.38], [8.306, 2.452, 7.149], [6.722, 5.68, 2.538], [8.971, 2.621, 0.089], [4.288, 1.882, 0.611], [3.274, 0.533, 3.79]], "Si": [[2.916, 3.972, 6.044], [3.59, 3.065, 1.497], [6.8, 2.357, 4.111], [8.724, 8.617, 7.59], [10.434, 5.928, 7.242], [11.056, 7.859, 0.491], [1.863, 6.315, 10.823], [4.377, 6.923, 9.888], [1.18, 9.508, 2.237], [10.955, 7.328, 3.394], [5.921, 6.695, 3.512], [0.755, 10.514, 5.631], [0.837, 0.79, 10.203], [9.792, 3.849, 0.747], [6.885, 2.823, 7.84], [9.903, 10.008, 10.168], [3.761, 1.448, 10.484], [5.958, 4.7, 5.748], [3.845, 1.913, 4.31], [3.304, 10.304, 3.967], [9.768, 3.106, 7.348], [4.034, 6.1, 1.312], [7.242, 4.312, 1.889], [7.426, 2.698, 10.957], [5.809, 0.186, 8.532], [3.196, 4.304, 9.151]]}}, "run_times": ["melt and quench on the learned potential PET-MAD-S 1.6 (with VASP's single points, to correct its pressure) (103 atoms): 7,369 s on 4 vCPUs (AMD EPYC).", "r²SCAN+rVV10 relaxation in VASP, 6 runs (98 to 103 atoms): 194 to 592 s each on 16 vCPUs (AMD EPYC, Intel Xeon).", "r²SCAN response to a field in VASP, 4 runs (98 to 103 atoms): 655 to 1,531 s each on 16 vCPUs (AMD EPYC, Intel Xeon).", "r²SCAN response to a field in VASP (again, by damped steps, as the Born charges had missed their sum rule), 2 runs (98 to 103 atoms): 1,503 to 2,003 s each on 16 vCPUs (AMD EPYC, Intel Xeon).", "r²SCAN+rVV10 force constants in VASP, 4 runs (98 to 103 atoms): 421 to 739 s each on 16 vCPUs (AMD EPYC, Intel Xeon).", "r²SCAN+rVV10 elastic constants in VASP, 6 runs (98 to 103 atoms): 562 to 1,104 s each on 16 vCPUs (AMD EPYC, Intel Xeon).", "HSE06 levels in VASP, 4 runs (98 to 103 atoms): 85 to 225 s each on 16 vCPUs (AMD EPYC).", "r²SCAN optical spectrum in VASP, 4 runs (98 to 103 atoms): 430 to 717 s each on 16 vCPUs (AMD EPYC, Intel Xeon).", "melt and quench on the learned potential PET-MAD-S 1.6, 5 runs (98 to 103 atoms): 2,999 to 7,199 s each on 4 vCPUs (AMD EPYC, Intel Xeon)."]}